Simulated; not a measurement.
{"formula": "Ba2PbPuS5", "space_group": "Cmc2_1", "property": "electric field gradients and quadrupole couplings", "method": {"name": "r²SCAN+rVV10", "program": "dft", "known_error": "In our tests on 74 crystals, none a known magnet or with a U, 83 quadrupole couplings lay typically 10% from the measured ones, but small ones can be far off, and in four salts with nearly degenerate d orbitals Fe's Mössbauer splittings were mostly 1.6 to 3 times too large."}, "notes": ["The gradients are for atoms at rest. Vzz is the tensor's principal value of largest size. A coupling is the size of eQVzz/h, for the isotope's tabulated quadrupole moment Q (Stone, IAEA, INDC(NDS)-0833, 2021). A site's number counts its element's sites in the structure's order.", "Spin–orbit coupling is left out, which can move the gradients at and beside Pb and Pu. In our tests it moved some heavy elements' by next to nothing, and Bi's in Bi₂Se₃ by over half.", "We haven't compared a gradient at Pb with measurement, so the known error doesn't cover it.", "The gradients are those of the magnetic state, whose order, uneven filling of the orbitals or slight distortion can give a site a gradient or an asymmetry that the structure's symmetry forbids. Where it makes a site's atoms differ, the largest is given. An NQR line leaves out the hyperfine field of that order, which would split it.", "The remaining notes are on the crystal's structure and ground state.", "A partly filled 5f shell has several states in r²SCAN, and a calculation can end in one that is up to 0.1 eV per atom above the lowest, with another gap and another ranking of the magnetic orders.", "r²SCAN puts the filled 5f levels of plutonium too high and the empty ones too low, which can close a gap.", "r²SCAN+rVV10 can give a metal moments that are too large, or that the real one lacks, and can choose the wrong order."], "caution": "Some of these results are doubtful; see the notes after them.", "values": {"sites": {"Ba1": {"Vzz_1e21_V_per_m2": -11.8, "asymmetry": 0.62, "isotope": "137Ba", "quadrupole_coupling_size_MHz": 67.1, "highest_NQR_line_MHz": 35.6}, "Ba2": {"Vzz_1e21_V_per_m2": -4.38, "asymmetry": 0.96, "isotope": "137Ba", "quadrupole_coupling_size_MHz": 25.0, "highest_NQR_line_MHz": 14.3}, "Pb": {"Vzz_1e21_V_per_m2": -25.2, "asymmetry": 0.89}, "Pu": {"Vzz_1e21_V_per_m2": null}, "S1": {"Vzz_1e21_V_per_m2": 5.6, "asymmetry": 0.99, "isotope": "33S", "quadrupole_coupling_size_MHz": 9.39, "highest_NQR_line_MHz": 5.41}, "S2": {"Vzz_1e21_V_per_m2": -2.79, "asymmetry": 0.33, "Vzz_axis": "along b", "isotope": "33S", "quadrupole_coupling_size_MHz": 4.68, "highest_NQR_line_MHz": 2.38}, "S3": {"Vzz_1e21_V_per_m2": 1.88, "asymmetry": 0.46, "Vzz_axis": "towards a neighbouring Pb", "isotope": "33S", "quadrupole_coupling_size_MHz": 3.16, "highest_NQR_line_MHz": 1.64}, "S4": {"Vzz_1e21_V_per_m2": 2.22, "asymmetry": 0.02, "Vzz_axis": "towards a neighbouring Pu", "isotope": "33S", "quadrupole_coupling_size_MHz": 3.73, "highest_NQR_line_MHz": 1.87}, "S5": {"Vzz_1e21_V_per_m2": 6.56, "asymmetry": 0.18, "Vzz_axis": "towards a neighbouring Pb", "isotope": "33S", "quadrupole_coupling_size_MHz": 11.0, "highest_NQR_line_MHz": 5.53}}}, "structure": {"cell": {"a": 4.263, "b": 17.851, "c": 13.177}, "sites": [["Ba", "4a", 0, 0.1056, 0], ["Ba", "4a", 0, 0.1379, 0.3837], ["Pb", "4a", 0, 0.4726, 0.227], ["Pu", "4a", 0, 0.2123, 0.6703], ["S", "4a", 0, 0.0692, 0.611], ["S", "4a", 0, 0.2779, 0.0363], ["S", "4a", 0, 0.3142, 0.3041], ["S", "4a", 0, 0.3624, 0.6883], ["S", "4a", 0, 0.4901, 0.9261]], "relaxed_in": "r²SCAN+rVV10", "starting_structure": "a calculated one from the Alexandria database"}, "ground_state": {"method": "r²SCAN+rVV10", "program": "dft", "energy_above_hull_meV_per_atom": 69, "magnetic_order": "antiferromagnetic"}, "notes_on_the_results": {"notes": ["In 10²¹ V/m², Vzz comes out as +21.4 (asymmetry 0.07) at Pu. That isn't given as a value, since the f shell may be partly filled, and this calculation can't be relied on for which of its orbitals are filled.", "By Löwdin's projections, S1's p orbital along the axis of Vzz holds 1.40 electrons, and the two across it 1.55 each on average; S2's p orbital along the axis of Vzz holds 1.59 electrons, and the two across it 1.53 each on average; S5's p orbital along the axis of Vzz holds 1.45 electrons, and the two across it 1.63 each on average. These counts move charge from anions to cations, so they compare only between sites with like neighbours, and to about 0.03 electron. In our tests an imbalance of under 0.2 electron followed the gradient poorly.", "At Ba1, Ba2 and Pb, a coarser mesh of k-points may change the gradient by up to a quarter, or by 0.04 × 10²¹ V/m² where it is small.", "Where the asymmetry is near 1, Vzz's sign and axis say little.", "The remaining notes are on the crystal's structure and ground state.", "The crystal's relaxation moved far from the starting structure.", "The ground state's moments on plutonium are the spins alone, without the orbital moments that spin–orbit coupling brings. The real moments on plutonium, and their order, may be quite different, or they may vanish.", "The ground state's bands, in r²SCAN+rVV10, touch or overlap only slightly, and that functional can close a real gap.", "Spin–orbit coupling takes the ground state's density of states at the Fermi level from 0.19 to 0.27 per eV per atom."]}, "run_times": {"this_property": ["r²SCAN+rVV10 single point with electric field gradients, 2 runs (36 atoms, spin-polarised): 3.9 min (60 k-points) and 5.4 min (108 k-points) on 16 vCPUs (Intel Xeon).", "r²SCAN+rVV10 single point (36 atoms, 96 k-points, spin-polarised): 5.7 min on 16 vCPUs (Intel Xeon).", "Together these used 4.0 vCPU-hours."]}}